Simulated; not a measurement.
{"formula": "Ti3Fe4Ge4", "space_group": "Immm", "property": "relaxed structure and formation energy", "method": {"name": "r²SCAN", "program": "dft", "known_error": "On magnetic metals in our tests, it missed measured formation enthalpies by 0.08 eV per atom and volumes by 2% on average. Its competing phases and elements may have used any of our builds. Put on one zero, their energies agreed within 0.13 meV per atom in nine of ten, but about one magnetic run in fifty ended in another state."}, "notes": ["A learned potential took the relaxation's first steps, and DFT finished it. No distortion of lower symmetry was looked for, except any that an order of spins or orbitals brings, so the crystal may be unstable against one.", "The hull is built from a list of measured and predicted phases of these elements, in the same method. Most of those were relaxed by a learned potential and then loosely by DFT, which in a few left the potential's cell as it was.", "In our tests the cohesive energies of 22 transition metals missed by 0.4 eV per atom on average, and a compound carries its elements' errors in proportion.", "The states at the Fermi level are averaged over about 0.1 eV.", "A label such as Ti1 counts that element's sites, in the structure's order.", "The formation energy is relative to ω-Ti (lower in r²SCAN than its usual form), ferromagnetic bcc Fe and diamond Ge.", "Our list of phases has no other structure of this formula, so none was compared.", "r²SCAN puts the magnetic metals Cr, Fe and Co too low in energy beside many of their compounds, so one that has been made can seem unstable, most of all where that element is among its competing phases. In our tests, the formation energies of CoSb, Co₂P, Zr₂Co, HfCo₂, FeGe, FeSi and Cr₃Si lay about 0.1 to 0.2 eV per atom above measured ones, but those of Pt's alloys with Cr or Fe (CrPt₃, FePt, FePt₃ and Fe₃Pt) lay about as far below.", "r²SCAN can give a metal moments that are too large, or that the real one lacks, and can choose the wrong order."], "structure": {"cell": {"a": 3.537, "b": 6.959, "c": 12.862}, "sites": [["Ti", "2a", 0, 0, 0], ["Ti", "4j", 0.5, 0, 0.3802], ["Fe", "8l", 0, 0.2921, 0.3243], ["Ge", "4h", 0, 0.1954, 0.5], ["Ge", "4i", 0, 0, 0.2196]], "relaxed_in": "r²SCAN", "before_relaxation": {"source": "a calculated one from the Alexandria database", "space_group": "Immm", "cell": {"a": 3.757, "b": 6.685, "c": 12.479}, "sites": [["Ti", "2a", 0, 0, 0], ["Ti", "4j", 0.5, 0, 0.376], ["Fe", "8l", 0, 0.303, 0.3198], ["Ge", "4h", 0, 0.1996, 0.5], ["Ge", "4i", 0, 0, 0.2187]]}}, "values": {"formation_energy_eV_per_atom": -0.328, "energy_above_hull_meV_per_atom": 101, "cohesive_energy_eV_per_atom": 4.71, "band_gap_eV": 0.0, "states_at_fermi_level_per_eV_per_atom": 0.53, "unenhanced_sommerfeld_coefficient_mJ_per_K2_per_mol_of_atoms": 1.25, "density_g_per_cm3": 6.9, "volume_Å3_per_atom": 14.39, "magnetic_order": "antiferromagnetic", "kind_of_order_is_decided_in_this_method": true, "net_moment_μB_per_formula_unit": 0.0, "dimensions_of_bonding": 3, "is_polar": false, "nearest_neighbours_Å": {"Fe–Ge": 2.35, "Ti–Ge": 2.71}, "neighbours": {"Ti1": "6 Ge (4 at 2.76 and 2 at 2.83 Å) and 8 Fe at 3.21 Å", "Ti2": "6 Ge (4 at 2.71 and 2 at 2.72 Å), 6 Fe (4 at 2.79 and 2 at 3.00 Å) and 1 Ti at 3.08 Å", "Fe": "4 Ge (2 at 2.35, 1 at 2.36 and 1 at 2.44 Å), 3 Fe (2 at 2.67 and 1 at 2.89 Å) and 5 Ti (2 at 2.79, 1 at 3.00 and 2 at 3.21 Å)", "Ge1": "2 Fe at 2.36 Å (147° apart), 6 Ti (4 at 2.71 and 2 at 2.76 Å) and 1 Ge at 2.72 Å", "Ge2": "6 Fe (4 at 2.35 and 2 at 2.44 Å) and 3 Ti (2 at 2.72 and 1 at 2.83 Å)"}, "lowest_mixture_of_other_formulas": [{"formula": "TiFeGe", "space_group": "Pnma", "share_of_atoms": 0.818, "formation_energy_eV_per_atom": -0.513, "structure_is_from": "our own calculations"}, {"formula": "Fe3Ge", "space_group": "Pm-3m", "share_of_atoms": 0.121, "formation_energy_eV_per_atom": -0.075, "structure_is_from": "the Materials Project"}, {"formula": "Ge", "share_of_atoms": 0.061}], "energy_above_that_mixture_meV_per_atom": 101}, "run_times": {"relaxation_and_ground_state": ["The learned potential PET-OMat, first guess at the structure, which DFT may not use (11 atoms): 13 s on 4 vCPUs (Intel Xeon).", "r²SCAN single point, 5 runs (11 atoms, spin-polarised): from 20 s (72 k-points) to 33 s (240 k-points, light settings) on 4 vCPUs (AMD EPYC), summing to 2.4 min.", "r²SCAN single point (11 atoms, 300 k-points, spin-polarised, light settings): 29 s on 16 vCPUs (Intel Xeon).", "r²SCAN relaxation, 7 runs (spin-polarised): from 12 s (11 atoms, 288 k-points, 2 steps) to 79 s (22 atoms, 112 k-points, 8 steps) on 16 vCPUs, summing to 5.7 min.", "r²SCAN single point, 10 runs (11 atoms, light settings): from 10 s (243 k-points) to 33 s (192 k-points, spin-polarised) on 4 vCPUs, summing to 3.1 min.", "r²SCAN single point, 22 runs (spin-polarised): from 11 s (11 atoms, 243 k-points, light settings) to 92 s (44 atoms, 72 k-points, light settings) on 16 vCPUs, summing to 10 min.", "r²SCAN single point with band energies (11 atoms, 648 k-points, bands at 414 k-points, spin-polarised): 93 s on 16 vCPUs (Intel Xeon).", "Together these used 5.2 vCPU-hours."]}}